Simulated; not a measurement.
{"formula": "CrRuGa", "space_group": "I4mm", "property": "electric field gradients and quadrupole couplings", "method": {"name": "r²SCAN", "program": "dft", "known_error": "In our tests on 74 crystals, none a known magnet or with a U, 83 quadrupole couplings lay typically 10% from the measured ones, but small ones can be far off, and in four salts with nearly degenerate d orbitals Fe's Mössbauer splittings were mostly 1.6 to 3 times too large."}, "notes": ["The gradients are for atoms at rest. Vzz is the tensor's principal value of largest size. A coupling is the size of eQVzz/h, for the isotope's tabulated quadrupole moment Q (Stone, IAEA, INDC(NDS)-0833, 2021).", "The gradients are those of the magnetic state, whose order, uneven filling of the orbitals or slight distortion can give a site a gradient or an asymmetry that the structure's symmetry forbids. Where it makes a site's atoms differ, the largest is given. An NQR line leaves out the hyperfine field of that order, which would split it.", "The remaining notes are on the crystal's structure and ground state.", "r²SCAN puts the magnetic metals Cr, Fe and Co too low in energy beside many of their compounds, so one that has been made can seem unstable, most of all where that element is among its competing phases.", "r²SCAN can give a metal moments that are too large, or that the real one lacks, and can choose the wrong order.", "r²SCAN's large moments on Cr made several metals' volumes over 5% too large in our tests."], "caution": "Some of these results are doubtful; see the notes after them.", "values": {"sites": {"Cr": {"Vzz_1e21_V_per_m2": -1.13, "asymmetry": 0.62, "isotope": "53Cr", "quadrupole_coupling_size_MHz": 4.1, "highest_NQR_line_MHz": 2.18}, "Ru": {"Vzz_1e21_V_per_m2": 1.41, "asymmetry": 0.46, "isotope": "101Ru", "quadrupole_coupling_size_MHz": 15.7, "highest_NQR_line_MHz": 4.53}, "Ga": {"Vzz_1e21_V_per_m2": -3.01, "asymmetry": 0.42, "Vzz_axis": "along c (towards a neighbouring Cr)", "isotope": "69Ga", "quadrupole_coupling_size_MHz": 12.4, "highest_NQR_line_MHz": 6.39}}}, "structure": {"cell": {"a": 3.052, "c": 8.742}, "sites": [["Cr", "2a", 0, 0, 0], ["Ru", "2a", 0, 0, 0.3328], ["Ga", "2a", 0, 0, 0.6719]], "relaxed_in": "r²SCAN", "starting_structure": "a calculated one from the Alexandria database"}, "ground_state": {"method": "r²SCAN", "program": "dft", "energy_above_hull_meV_per_atom": 72, "magnetic_order": "antiferromagnetic"}, "notes_on_the_results": {"notes": ["By Löwdin's projections, Ga's p orbital along the axis of Vzz holds 0.89 electrons, and the two across it 0.75 each on average. These counts move charge from anions to cations, so they compare only between sites with like neighbours, and to about 0.03 electron. In our tests an imbalance of under 0.2 electron followed the gradient poorly.", "At Cr and Ru, a coarser mesh of k-points may change the gradient by up to a quarter, or by 0.04 × 10²¹ V/m² where it is small."]}, "run_times": {"this_property": ["r²SCAN single point with electric field gradients, 2 runs (6 atoms, spin-polarised): 65 s (2,304 k-points) and 2.1 min (4,800 k-points) on 16 vCPUs (Intel Xeon).", "r²SCAN single point (6 atoms, 1,024 k-points, spin-polarised): 88 s on 4 vCPUs (Intel Xeon).", "Together these used 57 vCPU-minutes."]}}